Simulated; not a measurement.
{"formula": "Ti5FeNi4", "space_group": "P4/mmm", "property": "vacancy", "of": {"defect": "Ni vacancy", "charge": 0}, "method": {"name": "r²SCAN supercell, relaxed in a fixed cell", "program": "dft", "known_error": "In 25 pure metals the vacancy's energy was 0.3 eV from the measured one on average and up to 1.1 eV off; no alloy or metallic compound was checked, and of magnetic compounds only two oxides, whose O vacancies were 0.3 and 0.9 eV too high."}, "notes": ["An element's sites are numbered in the order in which the structure lists them.", "The remaining notes are on the crystal's structure and ground state.", "r²SCAN puts the magnetic metals Cr, Fe and Co too low in energy beside many of their compounds, so one that has been made can seem unstable, most of all where that element is among its competing phases.", "r²SCAN can give a metal moments that are too large, or that the real one lacks, and can choose the wrong order."], "caution": "Some of these results are doubtful; see the notes after them.", "structure": {"cell": {"a": 2.926, "c": 15.609}, "sites": [["Ti", "1a", 0, 0, 0], ["Ti", "2g", 0, 0, 0.2023], ["Ti", "2g", 0, 0, 0.4048], ["Fe", "1d", 0.5, 0.5, 0.5], ["Ni", "2h", 0.5, 0.5, 0.0904], ["Ni", "2h", 0.5, 0.5, 0.3123]], "relaxed_in": "r²SCAN", "starting_structure": "a calculated one from the Alexandria database"}, "values": {"formation_energy_with_its_atom_put_in_its_element_eV": null, "element_as": null, "change_of_net_moment_muB": null}, "ground_state": {"method": "r²SCAN", "program": "dft", "energy_above_hull_meV_per_atom": 49, "magnetic_order": "antiferromagnetic", "kind_of_order_is_decided_in_this_method": false}, "notes_on_the_results": {"notes": ["Another defect let the crystal relax to a form that is 6 meV per atom lower, so the crystal may be unstable, though in a metal so small a gain may come from the sampling of k-points.", "Its energy isn't settled. It changes the moments of atoms over 5.0 Å away by up to 0.5 μB, so the supercell has left the crystal's magnetic state. In a supercell of 160 atoms that repeats every 8.3 Å, the calculation gave 1.34 eV for the vacancy on Ni1, against ferromagnetic fcc Ni (space group Fm-3m). The vacancy is set against the supercell relaxed without it, which lies 0.19 eV under the undistorted crystal. The cell's net moment changed by 0.76 μB. A lone vacancy's energy in this crystal may be very different, so nothing here counts as a value. A learned potential (PET-OMat) finds the crystal itself ready to distort, as DFT does, so DFT started from the undistorted crystal. Other minima weren't looked for, and one may be lower.", "The remaining notes are on the crystal's structure and ground state.", "The magnetic order is undecided, since the lowest states are too close to rank with confidence."]}, "run_times": {"this_property": ["Choice of a supercell: 1 s on 16 vCPUs (AMD EPYC).", "The learned potential PET-OMat, relaxations of a supercell with a vacancy (159 atoms, 2 defect positions): 2.5 min on 16 vCPUs (AMD EPYC).", "r²SCAN relaxation in a fixed cell, 3 runs (16 k-points, spin-polarised): from 14 min (160 atoms, 6 steps) to 53 min (159 atoms, 13 steps) on 16 vCPUs, summing to 1.7 h.", "r²SCAN single point (20 atoms, 512 k-points, spin-polarised): 2.0 min on 16 vCPUs (Intel Xeon).", "r²SCAN single point (20 atoms, 128 k-points, spin-polarised): 72 s on 4 vCPUs (Intel Xeon).", "r²SCAN single point, 3 runs (64 k-points, spin-polarised): from 19 min (159 atoms) to 68 min (160 atoms) on 32 vCPUs (Intel Xeon), summing to 1.9 h.", "Together these used 91 vCPU-hours.", "Its runs, timed or not, include those on the perfect crystal, but not any shared ones behind its element's energy."]}}